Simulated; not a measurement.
{"formula": "NaInSe2", "space_group": "R-3m", "property": "relaxed structure and formation energy", "method": {"name": "r²SCAN", "program": "dft", "known_error": "On compounds other than oxides and halides in our tests, it missed measured formation enthalpies by 0.06 eV per atom and volumes by 1.6% on average. Its competing phases and elements may have used any of our builds. Put on one zero, their energies agreed within 0.13 meV per atom in nine of ten, but about one magnetic run in fifty ended in another state."}, "notes": ["A learned potential took the relaxation's first steps, and DFT finished it. No distortion of lower symmetry was looked for, except any that an order of spins or orbitals brings, so the crystal may be unstable against one.", "The hull is built from a list of measured and predicted phases of these elements, in the same method. Most of those were relaxed by a learned potential and then loosely by DFT, which in a few left the potential's cell as it was.", "The formation energy is relative to bcc Na, tetragonal In and trigonal Se.", "The gap in r²SCAN is typically 20 to 30% too narrow, by our tests."], "values": {"formation_energy_eV_per_atom": -1.011, "energy_above_hull_meV_per_atom": 0, "cohesive_energy_eV_per_atom": 3.14, "band_gap_eV": 1.49, "gap_is_direct": false, "least_direct_gap_eV": 1.74, "density_g_per_cm3": 5.1, "volume_Å3_per_atom": 24.08, "magnetic_order": "none", "dimensions_of_bonding": 3, "is_polar": false, "nearest_neighbours_Å": {"In–Se": 2.78, "Na–Se": 3.01}, "neighbours": {"Na": "6 Se at 3.01 Å [NaSe₆ octahedron, angles 83 to 97°]", "In": "6 Se at 2.78 Å [InSe₆ octahedron]", "Se": "3 In at 2.78 Å and 3 Na at 3.01 Å"}, "shortest_distances_of_other_pairs_Å": {"Na–Na": 4.0, "In–In": 4.0}, "lowest_mixture_of_other_formulas": [{"formula": "Na7In3Se8", "space_group": "P-1", "share_of_atoms": 0.643, "formation_energy_eV_per_atom": -1.119, "structure_is_from": "the Materials Project"}, {"formula": "In2Se3", "space_group": "P6_1", "share_of_atoms": 0.357, "formation_energy_eV_per_atom": -0.692, "structure_is_from": "the Materials Project"}], "energy_above_that_mixture_meV_per_atom": -45}, "measured": ["Measured at an unlisted temperature: a = 3.972 Å and c = 20.890 Å (Hoppe et al., Zeitschrift für anorganische und allgemeine Chemie 309, 49, 1961; COD 1537426). The relaxed volume is 1.2% larger. In the measured cell, the relaxed fractional coordinates put every atom within 0.01 Å of its measured place.", "Measured: volume 23.79 Å³/atom (diffraction)."], "structure": {"cell": {"a": 3.997, "c": 20.886}, "sites": [["Na", "3a", 0, 0, 0], ["In", "3b", 0, 0, 0.5], ["Se", "6c", 0, 0, 0.2405]], "relaxed_in": "r²SCAN", "before_relaxation": {"source": "a measured one from the Crystallography Open Database", "space_group": "R-3m", "cell": {"a": 3.972, "c": 20.89}, "sites": [["Na", "3a", 0, 0, 0], ["In", "3b", 0, 0, 0.5], ["Se", "6c", 0, 0, 0.24]]}}, "notes_on_the_results": {"notes": ["Through its 6 Se, Na shares edges with 6 Na and 6 In, and corners with 6 In. Through its 6 Se, In shares edges with 6 Na and 6 In, and corners with 6 Na.", "Another structure of this formula, one built by analogy with a form of LiInSe₂, in space group I-42d, lies 10 meV per atom above the crystal.", "The relaxed crystal is itself among the listed phases, one from the Materials Project, and the Materials Project or the COD lists a sample in its space group.", "No moments survive from a start with parallel spins.", "The band gap is indirect, from a point near k = (0, 0.13, 1.04) to the zone-boundary point k = (0, 0.5, 1). The least direct gap lies at the zone-boundary point k = (0, 0.5, 1). Here k is in the reciprocal axes of the conventional cell."]}, "run_times": {"relaxation_and_ground_state": ["r²SCAN single point, 2 runs (4 atoms): 5 s (400 k-points) and 6 s (108 k-points, spin-polarised) on 4 vCPUs (AMD EPYC).", "r²SCAN relaxation (4 atoms, 108 k-points, 5 steps): 6 s on 4 vCPUs (AMD EPYC).", "r²SCAN single point with band energies, 3 runs (4 atoms, 108 k-points): from 5 s (bands at 31 k-points) to 6 s (bands at 62 k-points) on 4 vCPUs (AMD EPYC), summing to 17 s.", "Together these used 2.3 vCPU-minutes."]}}